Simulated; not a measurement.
{"formula": "SrMnRuP2", "space_group": "I-4m2", "property": "magnetocrystalline anisotropy and orbital moments", "method": {"name": "r²SCAN with spin–orbit coupling, in the projected form, by second variation, summed by tetrahedra", "program": "dft", "known_error": "On 20 ferromagnetic metals in our tests, given their measured structures and orders, it had the measured easy direction for 16 and the anisotropy constant within a factor of two for 10, but another order can reverse its sign. r²SCAN has no unique form for spins that can tilt. On 60 random magnets with small cells, in the DFT code but with smearing, older PAW data and coarser k-meshes, the spin–orbit part in its multicollinear form, which we trust less, differed from the projected form's by a median of 21%, and had the other sign for 6. In the projected form, second variation came within 10% of self-consistent runs for 56 of the 58 of those that had both."}, "notes": ["In the calculated order, spins are opposed in half of the Mn–Mn pairs at 3.92 Å and in all at 5.55 Å. The real crystal's pattern can be another.", "The anisotropy is for 0 K, and includes the dipolar energy. We haven't tested the orbital moments against measurements.", "The remaining notes are on the crystal's structure and ground state.", "r²SCAN can give a metal moments that are too large, or that the real one lacks, and can choose the wrong order."], "caution": "Some of these results are doubtful; see the notes after them.", "values": {"anisotropy_constant_MJ_per_m3": 0.22, "anisotropy_energy_meV_per_magnetic_atom": 0.12, "easy_axis": "[0.12 0 1]", "hard_axis": "[1 0 −0.01]", "direction_is_clear_of_the_k_point_error": true, "orbital_moments_μB": {"spins along [0.12 0 1]": {"Mn": 0.021, "Ru": 0.001}, "spins along b": {"Mn": 0.025, "Ru": 0.003}}}, "structure": {"cell": {"a": 3.921, "c": 11.912}, "sites": [["Sr", "2a", 0, 0, 0], ["Mn", "2c", 0, 0.5, 0.25], ["Ru", "2d", 0, 0.5, 0.75], ["P", "4e", 0, 0, 0.3573]], "relaxed_in": "r²SCAN", "starting_structure": "a calculated one from the Open Quantum Materials Database"}, "ground_state": {"method": "r²SCAN", "program": "dft", "energy_above_hull_meV_per_atom": 100, "magnetic_order": "antiferromagnetic", "kind_of_order_is_decided_in_this_method": false}, "notes_on_the_results": {"notes": ["Spin–orbit coupling is added to the collinear state by second variation. In r²SCAN the spin moments within atomic spheres are Mn ±2.99; P ±0.06 and 0.00 μB.", "The easiest direction is [0.12 0 1]. Spins along b cost 0.124 meV per magnetic atom more, and along [1 0 −0.01], the hardest, 0.371. The barrier between the first two is K = 0.216 MJ/m³, to within about 0.043 from the k-points and how they are summed. The order has less symmetry than the crystal, and this is for the domain whose spins are reversed by the shortest step along a and kept by that along b.", "In meV per magnetic atom, the energy along b less that along [0.12 0 1] is made of +0.143 from spin–orbit coupling in second variation with smearing, −0.004 from removing the smearing and −0.015 from the dipolar fields between the atoms (without a sample's shape). Half the change in each element's spin–orbit energy is Sr +0.006, Mn +0.423, Ru −0.320, P +0.027. That splits what two elements cause together equally between them, and would add up to the first part if second order were exact.", "Orbital moments are means over a site's atoms, projected on orthogonalised (Löwdin) atomic orbitals, in second variation, and positive where parallel to the atom's spin.", "The elements' parts nearly cancel, so second variation may be far off a self-consistent result.", "The dipolar part is summed over the spin density of the run without spin–orbit coupling. It leaves out each atom's field on itself, taking an atom to be all the points that lie nearest to it. With touching spheres as the atoms, it would be −0.012 meV per magnetic atom, in place of −0.015.", "In its projected form, r²SCAN sees the spin density only along the direction that is being tested, so a tilt of the spins away from that direction has no exchange field.", "The finest k-mesh has 1,800 points. The directions' energies are summed on it by tetrahedra, which have no smearing but converge more slowly with the k-mesh. The density, the spin and orbital moments and the elements' shares have a Gaussian smearing of 0.1 eV. The PAW data and the cutoff, of 528 eV, are the defaults of the DFT code.", "The remaining notes are on the crystal's structure and ground state.", "The magnetic order is undecided, since the lowest states are too close to rank with confidence.", "In its magnetic order, a distortion strains the crystal by up to 0.5% and shifts atoms by up to 0.03 Å, which is averaged out in the structure that is given."]}, "run_times": {"this_property": ["r²SCAN single point (10 atoms, 225 k-points, spin-polarised): 2.0 min on 4 vCPUs (Intel Xeon).", "NumPy and SciPy, dipolar sum over the spin density: 5 s on 4 vCPUs (Intel Xeon).", "r²SCAN single point with force-theorem magnetic anisotropy, continued from the converged state (10 atoms, 225 k-points, 1,800-point k-mesh for the non-self-consistent bands, spin-polarised): 11 min on 4 vCPUs (Intel Xeon).", "Together these used 50 vCPU-minutes."]}}